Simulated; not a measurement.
{"reaction": "WF → W + F", "what": "Loss of F from tungsten monofluoride as a radical, in the gas", "about": "Each species is calculated as one uncharged molecule in vacuum, in its lowest form found, whatever its form in a real solid, liquid or vapour. Molecules are chosen to fill series, and some have never been made.", "series": ["Loss of F from MF as a radical, in the gas", "Loss of X from WX as a radical, in the gas", "Loss of F from WFₙ as a radical, in the gas"], "method": {"program": "The DFT code, in Gaussian basis sets, with all electrons and scalar relativity (X2C).", "structures": "Shapes, conformers and spins were searched with the learned potential OrbMol-v2. The lowest few of each spin were then relaxed in PBE0-D3(BJ), which also gave the harmonic vibrations. That used x2c-TZVPPall on C and H, and the energies' basis on other atoms.", "energies": "Single points on those structures, each with a search for lower electronic states, in x2c-TZVPPall (quadruple zeta from K on) with added diffuse functions, and with no counterpoise correction. Open shells are unrestricted, and so is a singlet where that lowers it. Each species has the spin that is lowest in ωB97M-V, which is the main method. ωB97M(2) is a double hybrid. Its second-order term can fail badly for a partly filled d shell, above all in the first row.", "CCSD(T)": "On restricted Hartree–Fock orbitals, in x2c-TZVPPall, plus MP2's change on going to x2c-QZVPPall with added diffuse functions. Hf to Hg instead have cc-pwCVTZ-PP and cc-pwCVQZ-PP, with core potentials. The valence is correlated, with any shells just under it, and the rest is frozen. It isn't extrapolated to a complete basis.", "thermal_terms": "An ideal gas at 1 bar, of rigid rotors with PBE0-D3(BJ)'s unscaled harmonic vibrations. The entropy of modes under about 100 cm⁻¹ is damped by Grimme's formula. Only one conformer counts, so entropies and free energies of floppy molecules are rough. All the methods share these terms, and the spin–orbit shift.", "charges_and_bond_orders": "Intrinsic charges and spin populations come from the DFT code's own form of intrinsic atomic orbitals, and bond orders are Wiberg–Mayer indices in similar orbitals.", "spin_orbit_coupling": "Its shift is that of self-consistent two-component PBE0, in a triple-zeta basis with spin–orbit core potentials on heavy atoms. A light degenerate radical has its first-order lowering instead, and a free F, Cl or Br atom has its hydride's shift plus that lowering (an atom's from the DFT code's built-in PBE atom)."}, "check_against_measurements": "On 30 measured transition metals' bond enthalpies (nearly all to F, Cl or methyl, and none of them to Zr or Hf), ωB97M-V is off by a mean of 18 kJ/mol (4.8%), and passes the marks that were set beforehand. Its changes between like molecules are 23% off, and 47 of the 49 clear ones have the right sign. The other methods' mean errors are PBE0-D3(BJ) 3.7%, r²SCAN-D4 6.2%, ωB97M(2) 5.3%, CCSD(T) 3.8% on 25. CCSD(T)'s leaves out 1 case with a free Cu atom or opposed spins, withheld by a rule made after this check showed that such values can be far off.", "check_of_the_search": "Of 139 random reactions that were searched again, with 2.5 times the effort and other random starts, 0 of 263 species and 2 of 32 saddles came out over 4 kJ/mol lower. The largest fall in a barrier was 41 kJ/mol (13%). The reaction enthalpies moved by a mean of 0.1 kJ/mol (0.04%). That leaves out 1 whose repeat hadn't ended.", "doubts": ["Some of these results are doubtful; see the notes after them."], "products_less_reactants": {"enthalpy_at_298_K_kJ_per_mol": {"ωB97M-V": 523.8, "PBE0-D3(BJ)": 504.7, "r²SCAN-D4": 520.9, "ωB97M(2)": 526.7, "CCSD(T)": 512.6}, "agreement": "The 5 values agree on its sign. They span 22 kJ/mol, or 4% of ωB97M-V's.", "its_parts_kJ_per_mol": {"ωB97M-V electronic energy": 520.6, "spin–orbit shift": 3.4, "PBE0-D3(BJ) zero-point energy": -3.9, "heating to 298 K": 3.7}, "PBE0-D3(BJ)_entropy_at_298_K_J_per_mol_K": 94, "ωB97M-V_Gibbs_energy_at_1_bar_kJ_per_mol": {"298 K": 496, "500 K": 476, "700 K": 456}, "D3(BJ)_dispersion's_part_of_PBE0's_value_kJ_per_mol": 1.2}, "the_broken_bond_in_PBE0-D3(BJ)": {"ligand": "F", "distances_Å": {"W–F": 1.885}, "bond_order": 0.82, "relaxed_force_constant_N_per_m": 422, "ligand's_intrinsic_charge_e": -0.56, "ligand's_Bader_charge_e": -0.69, "electronic_energy_to_part_the_unrelaxed_fragments_kJ_per_mol": 501, "their_relaxation_afterwards_kJ_per_mol": {"the rest": 0, "the ligand": 0}}, "ceilings_on_the_rate": {"method": "A rough ceiling, as no path was searched: the equilibrium constant, times the rate at which the two products would rejoin if every collision of hard spheres 5 Å across did so, and at most kT/h. A barrier to rejoining, a change of spin or the need to line up makes the real rate lower, perhaps by powers of ten. It's the forward rate alone, in the high-pressure limit, so a small molecule at a reactor's pressure can be far slower, and a surface far faster. The rates aren't checked against measurements, and an error of 10 kJ/mol changes one 8-fold at 300 °C. The methods share their entropies, whose error can be tenfold too, and isn't in the spread.", "200 °C": {"log10_of_the_rate_per_s": {"ωB97M-V": -42.9, "PBE0-D3(BJ)": -40.8, "r²SCAN-D4": -42.6, "ωB97M(2)": -43.2, "CCSD(T)": -41.7}, "spread_across_methods_in_powers_of_ten": 2.4, "in_ωB97M-V": {"set_by": "the products' parting", "ΔH_kJ_per_mol": 525, "log10_of_the_prefactor_of_exp(−ΔH/RT)_per_s": 15.1}}, "300 °C": {"log10_of_the_rate_per_s": {"ωB97M-V": -32.8, "PBE0-D3(BJ)": -31.1, "r²SCAN-D4": -32.6, "ωB97M(2)": -33.1, "CCSD(T)": -31.8}, "spread_across_methods_in_powers_of_ten": 2.0, "in_ωB97M-V": {"set_by": "the products' parting", "ΔH_kJ_per_mol": 526, "log10_of_the_prefactor_of_exp(−ΔH/RT)_per_s": 15.1}}, "400 °C": {"log10_of_the_rate_per_s": {"ωB97M-V": -25.7, "PBE0-D3(BJ)": -24.3, "r²SCAN-D4": -25.5, "ωB97M(2)": -26.0, "CCSD(T)": -24.9}, "spread_across_methods_in_powers_of_ten": 1.7, "in_ωB97M-V": {"set_by": "the products' parting", "ΔH_kJ_per_mol": 527, "log10_of_the_prefactor_of_exp(−ΔH/RT)_per_s": 15.1}}}, "species": [{"species": "WF", "name": "tungsten monofluoride", "formula": "FW", "spin": "sextet", "⟨S²⟩_in_ωB97M-V": 8.756, "spins_tried": ["doublet", "quartet", "sextet"], "electronic_energies_of_other_low_spins_over_this_one_kJ_per_mol": {"quartet": {"ωB97M-V": 27.9, "PBE0-D3(BJ)": 62.4, "r²SCAN-D4": 56.4, "ωB97M(2)": 39.9}}, "starts_relaxed": {"by the learned potential": 30, "by DFT, until clearly higher": 3}, "in_PBE0-D3(BJ)": {"bonds_to_the_centre": [{"ligand": "F", "count": 1, "distances_Å": {"W–F": 1.885}, "bond_order": 0.82, "relaxed_force_constant_N_per_m": 422, "ligand's_intrinsic_charge_e": -0.56}], "centre's_charge_e": {"intrinsic": 0.56, "Bader": 0.69}, "centre's_intrinsic_spin_population": 4.91, "dipole_moment_D": 2.54, "highest_filled_level_eV": -5.77, "orbital_gap_eV": 3.55, "zero_point_energy_kJ_per_mol": 3.9, "entropy_at_298_K_J_per_mol_K": 255, "strongest_harmonic_infrared_bands_[cm⁻¹,km/mol]": [[645, 127]], "atoms_Å": "W 0.000 0.000 0.000; F -1.214 -1.403 -0.332"}}, {"species": "W", "name": "tungsten atom", "formula": "W", "spin": "septet", "⟨S²⟩_in_ωB97M-V": 12.004, "spins_tried": ["singlet", "triplet", "quintet", "septet"], "electronic_energies_of_other_low_spins_over_this_one_kJ_per_mol": {"quintet": {"ωB97M-V": 12.2, "PBE0-D3(BJ)": 60.3, "r²SCAN-D4": 61.1, "ωB97M(2)": 24.8}}, "in_PBE0-D3(BJ)": {"centre's_intrinsic_spin_population": 6.0, "dipole_moment_D": 0.0, "highest_filled_level_eV": -5.27, "orbital_gap_eV": 3.72, "zero_point_energy_kJ_per_mol": 0.0, "entropy_at_298_K_J_per_mol_K": 190, "atoms_Å": "W 0.000 0.000 0.000"}}, {"species": "F", "name": "fluorine atom", "formula": "F", "smiles": "[F]", "spin": "doublet", "⟨S²⟩_in_ωB97M-V": 0.752}], "notes_on_the_results": {"doubts": ["In ωB97M-V the quintet of W is only 12 kJ/mol higher, which is too little to be sure of its spin."]}, "run_times": ["search over shapes, conformers and spins, with the learned potential OrbMol-v2 (2 atoms): 12 s on 4 vCPUs (Intel Xeon).", "PBE0-D3(BJ) relaxations and vibrations, in the DFT code, 3 runs (1 to 2 atoms): 4 to 180 s each on 4 vCPUs (AMD EPYC).", "single points in four functionals, with PBE0's charges and bond orders, in the DFT code, 5 runs (1 to 2 atoms): 3 to 81 s each on 4 vCPUs (AMD EPYC).", "PBE0 single points without and with spin–orbit coupling, in the DFT code, 3 runs (1 to 2 atoms): 3 to 17 s each on 4 vCPUs (AMD EPYC).", "CCSD(T) in a triple-zeta basis, and MP2 in a quadruple-zeta one, in the DFT code, 3 runs (1 to 2 atoms): 4 to 30 s each on 4 vCPUs (AMD EPYC).", "PBE0-D3(BJ) single points of the two unrelaxed fragments, in the DFT code (1 atoms): 5 s on 4 vCPUs (AMD EPYC)."]}